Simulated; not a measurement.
{"film": "amorphous InGaZnO₄", "defect": "two H in an oxygen vacancy", "method": "Plane-wave PAW DFT in VASP 6.6.1, with the potentials In_d, Ga_d_GW, Zn, O and H, at 450 eV, in a periodic amorphous cell of about 72 metal atoms, made self-consistent at the one k-point (¼, ¼, ¼). Each run begins with a rough one in PBEsol, which in a charged cell gives a BRMIX warning, as it starts from neutral atoms. Every run is a single point at a structure that r²SCAN relaxed in our DFT code, in a cell that a learned potential had quenched. A defect's structure is a minimum from a search about one site. It needn't be the lowest there, nor its charge the stable one. The cell has one defect for about 100 O, and a uniform background cancels any charge. Its O are matched to the perfect film's by the least movement, which also names any vacant site, and a distance from the defect is from the nearest of that site and its H. r²SCAN and LAK are meta-GGAs, and HSE06 is a screened hybrid. A shift is a core electron's binding energy, as XPS sees it, less its element's mean in the perfect cell. An initial-state shift has no hole, and is that of the depth of r²SCAN's 1s level, for the metals too. A shift with the hole comes from the cost in total energy of taking an electron from one atom's O 1s, In 3d, Ga 2p or Zn 2p shell and out of the cell, while the valence electrons relax, without spin, and the atoms and the other core electrons are held. That cost less the 1s level's depth is set against its mean over eight O, or two atoms of that metal, drawn at random from the perfect cell, and the difference is added to the initial-state shift. A defect's cell is aligned with the perfect one on the levels of the half of the atoms that lie furthest from the defect. The atoms described are any hydroxyl's O, the nearest metal to any H on metal and, where electrons are trapped, the nearby metal or pair of metals whose spheres gain most s electrons in r²SCAN. Beside an H, those must also match the metals that hold the electrons in our DFT code. If that leaves no O or no metal, the most changed one is added, which is that within 4 Å whose 1s level the defect moves most, up or down. In, Ga and Zn count as bonded to O within 2.65, 2.35 and 2.5 Å, and to H within 2.45, 2.2 and 2.25, and H to O within 1.3.", "film's_making": "The film is modelled by 8 cubic, periodic and stoichiometric cells of 168 atoms, with no surface and no hydrogen of their own. A learned potential cooled each from a melt, at 10 K/ps from 1,900 to 700 K, at no pressure. r²SCAN relaxed the cells to zero pressure, though a cube keeps a shear stress of about 1 GPa, and aged them: it put a vacancy (neutral, and +2) or a proton at each O, or a hydride beside each metal atom, relaxed, undid that and relaxed again, and kept any form that was over 0.04 eV lower with no O–O or metal–metal bond. A wider search can still find lower ones. A sputtered or ALD film isn't made so, and its structure may differ.", "known_errors": "An initial-state shift can have the wrong sign beside a defect: in our first 450 or so defects, r²SCAN's hole added 0.4 to 1.0 eV at a hydroxyl, and took 0.3 to 1.0 eV from a metal with trapped electrons, 0.2 ± 0.1 from a hydride's metal and 0.1 ± 0.2 from an O beside a vacancy. Beside a charged defect that was alone, with no free carriers, the shifts would be roughly 0.2 eV higher for each positive charge and lower for each negative one, which can be 100% of them, and that isn't added. The few drawn atoms leave the zero of the shifts with a hole unsure by about 0.04 eV, or 8% of a shift of 0.5 eV. In five defects' cells, a cutoff of 600 eV or four k-points moved r²SCAN's shifts by at most 0.01 eV, or 2% of their mean size. Between gases, such shifts were within about 5% of those of PySCF with all electrons, though each metal had only two or three gases. No larger cell was tried, and no second code has repeated a film.", "lab_check": "Against hydroxyls' measured O 1s shifts in eight crystalline hydroxides and oxyhydroxides, r²SCAN's were 14% (0.16 eV) off on average, mostly too small, which passes our bar of 25%. LAK's and HSE06's were 12% off. In amorphous InGaZnO₄, ZnGa₂O₄ and ZnAl₂O₄, seven separations of O 1s from a metal's line, less the same in that metal's own oxide, were 92% (0.23 eV) off in r²SCAN, which misses that bar, though the sources themselves scatter by 0.1 to 0.3 eV. The shifts of metal–metal bonds in GaSe and InSe had the right sign and were 33% too small, but are too few for a test. No shift at a vacancy or a hydride was checked.", "series": "XPS shifts: pairs of H in oxygen vacancies in amorphous InGaZnO₄", "cell": {"name": "cell 3, site 151", "atoms_with_no_defect": "In24 Ga24 Zn24 O96", "side_Å": 12.92, "film's_density_g/cm³": 5.84}, "charge": "0", "hydrogen_is": "two H on metals", "metals_about_the_vacant_site_in_the_perfect_film": "In3Zn", "atoms_within_4_Å_of_the_defect_or_described_below,_by_their_numbers_in_this_cell,_xyz_in_Å": "the vacant site: 2.31 -0.14 0.02; H 167: 0.00 0.00 0.00; H 168: 2.42 0.23 0.34; Zn 48: 0.90 -0.38 1.42; In 9: 1.29 0.71 -1.21; In 8: 3.95 0.23 1.47; O 162: 2.32 -0.97 -2.02; O 80: 0.00 -2.18 1.23; O 131: -0.65 0.65 -2.38; Zn 66: -1.59 -2.00 0.24; O 86: 2.33 -0.68 2.77; O 96: 0.55 1.69 1.92; In 1: 3.66 -2.15 -0.99; O 116: 4.93 0.97 -0.34; O 136: 4.32 -1.84 1.02; O 124: 0.19 2.64 -1.01; O 112: 3.55 2.33 1.96; O 115: -2.85 -0.60 0.06; O 148: 2.72 1.96 -2.10; Zn 59: -1.03 2.74 1.17; In 19: -2.81 0.88 -1.44; Ga 38: 1.88 2.99 2.16; Ga 27: 4.40 2.32 -1.44; O 101: 2.03 -3.52 -0.89; O 126: -2.64 2.38 0.18; Ga 42: -0.59 2.50 -2.72; Ga 45: 0.97 -3.63 0.64; Zn 51: -0.48 1.39 3.58; O 129: 5.61 0.93 2.52; Ga 43: -0.50 -0.30 -3.94; O 140: -1.80 -3.32 -1.28; In 20: 3.33 -2.63 2.97", "about_this_form": ["The film doesn't go back once this defect is undone, so its changes include a lasting rearrangement."], "atoms": [{"line": "O 1s of atom 96", "is": "the most changed O within 4 Å", "neighbours_(and_how_many_O_each_metal_has)": "Ga at 1.87 Å (4 O), Zn at 1.97 Å (4 O), Zn at 2.04 Å (4 O), Zn at 2.16 Å (3 O)", "from_the_defect_Å": 2.62, "in_the_perfect_film": "Ga at 1.90 Å (4 O), Zn at 2.01 Å (4 O), Zn at 2.07 Å (4 O), Zn at 2.08 Å (4 O)", "moved_from_there_Å": 0.12, "initial-state_shift_in_r²SCAN_eV": 0.63, "of_which_the_change_from_the_perfect_film_eV": -0.37, "shift_with_the_hole_eV": {"r²SCAN": 0.58, "LAK": 0.55, "HSE06": 0.59}}, {"line": "Zn 2p of atom 48", "is": "the nearest metal to an H on metal", "neighbours": "O at 1.99, 2.02 and 2.16 Å; H at 1.72 and 1.96 Å; nearest metal In at 2.87 Å", "from_the_defect_Å": 1.72, "in_the_perfect_film": "O at 1.92, 1.97, 1.97 and 2.07 Å; nearest metal In at 3.05 Å", "moved_from_there_Å": 0.15, "initial-state_shift_in_r²SCAN_eV": 0.96, "of_which_the_change_from_the_perfect_film_eV": 0.5, "shift_with_the_hole_eV": {"r²SCAN": 0.65, "LAK": 0.68, "HSE06": 0.67}}, {"line": "In 3d of atom 8", "is": "the nearest metal to an H on metal", "neighbours": "O at 2.08, 2.14, 2.18, 2.19 and 2.27 Å; H at 1.90 Å; nearest metal Ga at 2.98 Å", "from_the_defect_Å": 1.9, "in_the_perfect_film": "O at 2.10, 2.17, 2.17, 2.18, 2.21 and 2.24 Å; nearest metal Ga at 3.02 Å", "moved_from_there_Å": 0.1, "initial-state_shift_in_r²SCAN_eV": -0.02, "of_which_the_change_from_the_perfect_film_eV": 0.12, "shift_with_the_hole_eV": {"r²SCAN": -0.14, "LAK": -0.13, "HSE06": -0.14}}], "other_atoms_within_4_Å": {"columns": "the atom (and its neighbours), its distance from the defect in Å, its initial-state shift in r²SCAN, and the change in that from the perfect film, in eV", "rows": ["In 9 (4 O and 2 H, was 5 O) 1.81 0.35 0.21", "O 162 (In2Ga) 2.21 -0.28 0.09", "O 80 (GaZn2) 2.50 0.23 -0.15", "O 131 (In2Ga2) 2.55 0.34 -0.26", "Zn 66 (4 O) 2.56 0.48 0.14", "O 86 (In2Zn2) 2.59 0.25 -0.04", "In 1 (5 O) 2.62 0.32 -0.11", "O 116 (InGaZn) 2.70 -0.21 -0.14", "O 136 (In3Zn) 2.81 0.19 0.07", "O 124 (InGa2) 2.84 -0.06 -0.10", "O 112 (InGa2) 2.88 0.10 -0.07", "O 115 (InGaZn2) 2.91 -0.06 -0.08", "O 148 (In2Ga) 3.01 -0.31 0.08", "Zn 59 (4 O) 3.15 0.04 -0.23", "In 19 (6 O) 3.27 -0.25 -0.26", "Ga 38 (4 O) 3.35 0.21 -0.17", "Ga 27 (4 O) 3.39 -0.33 0.09", "O 101 (In2Ga) 3.51 -0.33 -0.23", "O 126 (In3Zn) 3.56 -0.10 -0.10", "Ga 42 (4 O) 3.74 -0.05 -0.29", "Ga 45 (4 O) 3.80 -0.28 -0.22", "Zn 51 (4 O) 3.87 0.12 -0.09", "O 129 (In2Ga) 3.92 -0.20 0.14", "Ga 43 (4 O, was 5 O) 3.98 -0.16 0.09", "O 140 (GaZn3) 3.99 0.48 0.02", "In 20 (6 O) 3.99 -0.14 -0.19"]}, "initial-state_shifts_in_r²SCAN_of_the_cell's_95_O": {"mean_change_from_the_perfect_film_of_the_15_within_4_Å_eV": -0.08, "greatest_eV": {"here": 0.81, "at_the_same_sites_in_the_perfect_film": 1.0}, "number_over_+0.8_eV": {"here": 1, "at_the_same_sites_in_the_perfect_film": 2}}, "mean_seconds_for_one_hole_on_16_vCPUs,_with_the_last_two_starting_from_r²SCAN's_orbitals": {"the start in PBEsol": 225, "r²SCAN": 395, "LAK": 427, "HSE06": 2679}, "run_times": ["r²SCAN ground state, with core levels and field gradients, in VASP, 2 runs (168 to 169 atoms): 440 to 737 s each on 16 vCPUs (AMD EPYC).", "single points with a core hole in r²SCAN, then LAK, then HSE06, in VASP, 3 runs (169 atoms): 3,473 to 3,947 s each on 16 vCPUs (AMD EPYC, Intel Xeon).", "LAK ground state, with core levels and field gradients, in VASP (169 atoms): 802 s on 16 vCPUs (AMD EPYC).", "HSE06 ground state, with core levels and field gradients, in VASP (169 atoms): 2,373 s on 16 vCPUs (Intel Xeon)."]}